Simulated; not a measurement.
{"formula": "Ag3Au6In", "space_group": "P2_1/m", "property": "Mössbauer parameters", "of": {"nucleus": "197Au"}, "method": {"name": "r²SCAN", "program": "dft", "known_error": "Those of linear gold(I) were 11 to 38% too small, and those of square-planar gold(III) up to 1.9 mm/s off, most of all where the measured one is near zero."}, "notes": ["Spin–orbit coupling is left out, which can move the gradients at and beside Au and In. In our tests it moved some heavy elements' by next to nothing, and Bi's in Bi₂Se₃ by over half.", "Where the asymmetry is near 1, the signs and Vzz's axis say little."], "caution": "Some of these results are doubtful; see the notes after them.", "structure": {"cell": {"a": 9.296, "b": 4.145, "c": 9.274, "beta": 91.12}, "sites": [["Ag", "2e", 0.0517, 0.25, 0.3993], ["Ag", "2e", 0.2488, 0.25, 0.0075], ["Ag", "2e", 0.8455, 0.25, 0.7982], ["Au", "2e", 0.138, 0.25, 0.7052], ["Au", "2e", 0.3553, 0.25, 0.3083], ["Au", "2e", 0.5506, 0.25, 0.9015], ["Au", "2e", 0.6598, 0.25, 0.1908], ["Au", "2e", 0.7541, 0.25, 0.4981], ["Au", "2e", 0.9537, 0.25, 0.0965], ["In", "2e", 0.4358, 0.25, 0.616]], "relaxed_in": "r²SCAN", "starting_structure": "a calculated one from the Alexandria database"}, "values": {"sites": {"Au1": {"isomer_shift_mm_per_s": null, "quadrupole_splitting_mm_per_s": -0.49, "Vzz_1e21_V_per_m2": -4.28, "asymmetry": 0.75, "Vzz_axis": "along b"}, "Au2": {"isomer_shift_mm_per_s": null, "quadrupole_splitting_mm_per_s": 0.68, "Vzz_1e21_V_per_m2": 5.94, "asymmetry": 0.68, "Vzz_axis": "at 47° to its shortest bond (to In)"}, "Au3": {"isomer_shift_mm_per_s": null, "quadrupole_splitting_mm_per_s": 0.23}, "Au4": {"isomer_shift_mm_per_s": null, "quadrupole_splitting_mm_per_s": -0.74, "Vzz_1e21_V_per_m2": -6.85, "asymmetry": 0.29, "Vzz_axis": "at 30° to its shortest bond (to Au)"}, "Au5": {"isomer_shift_mm_per_s": null, "quadrupole_splitting_mm_per_s": 0.77, "Vzz_1e21_V_per_m2": 6.5, "asymmetry": 0.89, "Vzz_axis": "at 49° to its shortest bond (to Ag)"}, "Au6": {"isomer_shift_mm_per_s": null, "quadrupole_splitting_mm_per_s": 0.54, "Vzz_1e21_V_per_m2": 5.03, "asymmetry": 0.27, "Vzz_axis": "at 59° to its shortest bond (to Ag)"}}}, "ground_state": {"method": "r²SCAN", "program": "dft", "energy_above_hull_meV_per_atom": 23, "magnetic_order": "none"}, "notes_on_the_results": {"notes": ["The parameters are for atoms at rest. Velocities are for the γ ray of 77.3 keV. The splitting has the sign of eQVzz, for the ground level's tabulated quadrupole moment Q of +547 mb (Stone, IAEA, INDC(NDS)-0833, 2021). A site's number counts its element's sites in the structure's order.", "At Au1 the isomer shift comes out as +0.39 mm/s.", "At Au1, a coarser mesh of k-points changes the quadrupole splitting by 0.05 mm/s.", "At Au2 the isomer shift comes out as +0.85 mm/s.", "At Au2, a coarser mesh of k-points changes the quadrupole splitting by 0.07 mm/s.", "At Au3 the isomer shift comes out as +0.16 mm/s.", "At Au3, a coarser mesh of k-points changes the quadrupole splitting by 0.06 mm/s.", "So its gradient, in 10²¹ V/m², isn't given as a value: Vzz = +2.15 towards a neighbouring Ag and η = 0.40.", "At Au4 the isomer shift comes out as +0.20 mm/s.", "At Au4, a coarser mesh of k-points changes the quadrupole splitting by 0.07 mm/s.", "At Au5 the isomer shift comes out as +0.73 mm/s.", "At Au5, a coarser mesh of k-points changes the quadrupole splitting by 0.05 mm/s.", "At Au6 the isomer shift comes out as +0.36 mm/s.", "At Au6, a coarser mesh of k-points changes the quadrupole splitting by 0.03 mm/s.", "By Löwdin's projections in the DFT code, Au2's d orbitals hold 9.74 electrons, and dxy + dx²−y² − (dxz + dyz)/2 − dz² is +0.01, with z along the axis of Vzz; Au4's d orbitals hold 9.76 electrons, and dxy + dx²−y² − (dxz + dyz)/2 − dz² is −0.02, with z along the axis of Vzz; Au5's d orbitals hold 9.75 electrons, and dxy + dx²−y² − (dxz + dyz)/2 − dz² is 0.00, with z along the axis of Vzz. These counts move charge from anions to cations, so they compare only between sites with like neighbours, and to about 0.03 electron. A positive imbalance makes Vzz more positive, but uneven p orbitals, which aren't counted, often outweigh it.", "The isomer shift is against a source in Pt, from the density at the nucleus by a straight line that is fitted to the measured shifts of 12 sites. It misses those by nearly a fifth of their range, so the shift isn't given as a value."]}, "run_times": {"this_property": ["r²SCAN single point with electric field gradients (20 atoms, 500 k-points): 1.7 min on 16 vCPUs (Intel Xeon).", "r²SCAN single point with electric field gradients on a coarser k-mesh as a check (20 atoms, 252 k-points): 28 s on 16 vCPUs (Intel Xeon).", "r²SCAN single point (20 atoms, 252 k-points): 50 s on 16 vCPUs (Intel Xeon).", "Together these used 49 vCPU-minutes."]}}